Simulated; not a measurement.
{"formula": "NaAg2PO4", "space_group": "I-42m", "property": "spin–orbit splittings at the band edges", "method": {"name": "r²SCAN with spin–orbit coupling", "program": "dft", "known_error": "In our tests on 11 semiconductors with no atom heavier than tellurium, r²SCAN's split-off energies were typically 5% under the measured ones (in Carrier and Wei, arXiv:cond-mat/0403409), while its gaps are usually too narrow, and its spin splittings have had only one test against measurement (Sakano et al., arXiv:1205.3005)."}, "notes": ["The bands, and so the gap, were made self-consistent with spin–orbit coupling, with no atom moved.", "Coordinates of k are in the reciprocal axes of the conventional cell.", "The remaining notes are on the crystal's structure and ground state.", "r²SCAN puts Cu's and Ag's filled d levels too high, so such a compound's gap is typically 0.8 to 1.5 eV too narrow, and can close."], "structure": {"cell": {"a": 5.986, "c": 5.937}, "sites": [["Na", "2a", 0, 0, 0], ["Ag", "4d", 0, 0.5, 0.25], ["P", "2b", 0, 0, 0.5], ["O", "8i", 0.1489, 0.1489, 0.3475]], "relaxed_in": "r²SCAN", "starting_structure": "a calculated one from the Open Quantum Materials Database"}, "values": {"r²SCAN_gap_without_the_coupling_eV": 0.76, "r²SCAN_gap_with_the_coupling_eV": 0.74, "valence_top_at": "zone-boundary point k = (1, 0, 0)", "conduction_bottom_at": "Γ", "valence_spin_splitting_meV": 0, "valence_spin_splitting_coefficient_α_eV_Å": "under 0.05", "conduction_spin_splitting_meV": 0, "conduction_spin_splitting_coefficient_α_eV_Å": "under 0.05"}, "ground_state": {"method": "r²SCAN", "program": "dft", "energy_above_hull_meV_per_atom": 32, "magnetic_order": "none"}, "notes_on_the_results": {"notes": ["Without the coupling, neither edge is a threefold level that lies clear of the other bands, so no split-off energy is given.", "Spins at the valence edge: the band's two branches lie within 1 meV of each other. Near the zone-boundary point k = (1, 0, 0) they have no splitting that is linear in k, or one with a coefficient under 0.05 eV Å. The fit gives about 0.018, which is too small to be resolved here.", "Spins at the conduction edge: the band's two branches lie within 1 meV of each other. Near Γ they have no splitting that is linear in k, or one with a coefficient under 0.05 eV Å. The fit gives about 0.015, which is too small to be resolved here."]}, "run_times": {"this_property": ["r²SCAN+SOC single point with band energies (8 atoms, 192 k-points, with a search for the band edges over many further k-points): 23 s on 16 vCPUs (Intel Xeon)."]}}